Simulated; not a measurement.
{"formula": "Rb2NaAsBr6", "space_group": "P2_1/c", "property": "electric field gradients and quadrupole couplings", "method": {"name": "r²SCAN+rVV10", "program": "dft", "known_error": "In our tests on 74 crystals, 83 quadrupole couplings of various elements lay typically 10% from the measured ones, and within 25% four times in five, though small ones can be far off."}, "notes": ["The gradients are for atoms at rest. Vzz is the tensor's principal value of largest size. A coupling is the size of eQVzz/h, for the isotope's tabulated quadrupole moment Q (Stone, IAEA, INDC(NDS)-0833, 2021). A site's number counts its element's sites in the structure's order.", "The remaining notes are on the crystal's structure and ground state.", "The gap of a halide in r²SCAN+rVV10 is typically 25 to 35% too narrow, by our tests."], "structure": {"cell": {"a": 7.546, "b": 7.737, "c": 13.296, "beta": 124.8}, "sites": [["Rb", "4e", 0.2687, 0.0597, 0.7505], ["Na", "2a", 0, 0, 0], ["As", "2d", 0.5, 0, 0.5], ["Br", "4e", 0.1976, -0.0013, 0.2611], ["Br", "4e", 0.2465, 0.6921, 0.0336], ["Br", "4e", 0.3381, 0.2144, 0.0285]], "relaxed_in": "r²SCAN+rVV10", "starting_structure": "a calculated one from the Alexandria database"}, "values": {"sites": {"Rb": {"Vzz_1e21_V_per_m2": 1.47, "asymmetry": 0.77, "isotope": "87Rb", "quadrupole_coupling_size_MHz": 4.76, "highest_NQR_line_MHz": 2.6}, "Na": {"Vzz_1e21_V_per_m2": -0.093, "asymmetry": 0.72, "isotope": "23Na", "quadrupole_coupling_size_MHz": 0.233, "highest_NQR_line_MHz": 0.126}, "As": {"Vzz_1e21_V_per_m2": 0.33, "asymmetry": 0.73, "isotope": "75As", "quadrupole_coupling_size_MHz": 2.52, "highest_NQR_line_MHz": 1.37}, "Br1": {"Vzz_1e21_V_per_m2": 30.6, "asymmetry": 0.06, "Vzz_axis": "towards a neighbouring As", "isotope": "79Br", "quadrupole_coupling_size_MHz": 228, "highest_NQR_line_MHz": 114}, "Br2": {"Vzz_1e21_V_per_m2": 30.1, "asymmetry": 0.04, "Vzz_axis": "towards a neighbouring As", "isotope": "79Br", "quadrupole_coupling_size_MHz": 225, "highest_NQR_line_MHz": 113}, "Br3": {"Vzz_1e21_V_per_m2": 30.6, "asymmetry": 0.06, "Vzz_axis": "towards a neighbouring As", "isotope": "79Br", "quadrupole_coupling_size_MHz": 228, "highest_NQR_line_MHz": 114}}}, "ground_state": {"method": "r²SCAN+rVV10", "program": "dft", "energy_above_hull_meV_per_atom": 28, "magnetic_order": "none"}, "notes_on_the_results": {"notes": ["By Löwdin's projections, Br1's p orbital along the axis of Vzz holds 1.63 electrons, and the two across it 1.94 each on average; Br2's p orbital along the axis of Vzz holds 1.63 electrons, and the two across it 1.94 each on average; Br3's p orbital along the axis of Vzz holds 1.63 electrons, and the two across it 1.94 each on average. These counts move charge from anions to cations, so they compare only between sites with like neighbours, and to about 0.03 electron. In our tests such counts followed large changes of a gradient, but not always those of about 10%."]}, "run_times": {"this_property": ["r²SCAN+rVV10 single point with electric field gradients (20 atoms, 75 k-points): 16 s on 16 vCPUs (Intel Xeon).", "r²SCAN+rVV10 single point (20 atoms, 75 k-points): 11 s on 16 vCPUs (AMD EPYC).", "Together these used 7.2 vCPU-minutes."]}}